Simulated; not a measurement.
{"material": "amorphous Si₇₅Zr₁₆Mg₉ oxide", "family": "silicate glasses and oxynitrides", "design": {"base": "Si", "second": "Mg", "second_percent": 9, "third": "Zr", "third_percent": 16, "fourth": null, "fourth_percent": 0, "nitrogen": 0}, "nominal_atomic_percent": {"Mg": 3.09, "O": 65.64, "Si": 25.77, "Zr": 5.5}, "method": "The learned potential PET-MAD-S 1.6 cooled 6 melts of about 101 atoms (starting temperature 4000 to 4500 K) at 88 to 99 K/ps, with its pressure corrected to DFT's, to 45% of their starting temperature, and then to 300 K in a few ps. r²SCAN+rVV10 then relaxed each glass's atoms and volume at 0 K. Springs kept the hot anions from pairing. So fast a quench leaves more disorder than a real glass has, and the composition may really crystallise or unmix. VASP then calculated the cells in r²SCAN+rVV10 at one k-point, without spin. A cell counts as relaxed if no force is over 0.15 eV/Å. A learned potential proposes how the ions follow a strain or a field, and directions in which it slides are pinned. That can leave one cell's modulus a fifth too high. The moduli are Voigt's averages, an upper bound. Neighbours are counted within 1.32 times the cation's usual distance to its three nearest anions, and their means are over the cations. The mean bond length averages each kind of bond's median. The formation energy is from the elements' crystals and molecules, whose runs had their own cutoff and k-meshes, with no correction. The electrons' responses are plain r²SCAN's. The spectrum is of independent electrons on a finer mesh, with the empty bands raised by HSE06's shift. Tauc's line is fitted where α is 30,000 to 200,000 per cm, and no gap is given where it ends well below the cells' lowest transitions. The index is at 633 nm, from ε∞ in a finite field, with that spectrum's dispersion.", "check_against_measurements": {"summary": "Against measurements on dense films and bulk glasses of oxides and oxynitrides, this method's mean error, and its root-mean-square error in a change, were: density 1% low and 5% (45 cases); Young's modulus 18% low and 21% (29 cases); index 1% high and 3% (34 cases); dielectric constant κ 3% low and 37% (76 cases); Tauc gap 13% low and 23% (31 cases, and 1 with no value). Over amorphous materials of all sorts, they were 1% high and 2% for 50 bond lengths, and 1% high and 13% for 53 coordination numbers. No formation energy or thermal conductivity was compared.", "properties": {"density": {"bar": "met", "least_change_taken_as_resolved": "12%"}, "Young's modulus": {"bar": "missed, with an error in a change of 21% (23% among films), against a bar of 11% and 64% for predicting no change", "least_change_taken_as_resolved": "26%"}, "refractive index": {"bar": "missed, with an error in a change of 4.1% among films, against a bar of 3.5% and 19% for predicting no change", "least_change_taken_as_resolved": "7%"}, "dielectric constant κ": {"bar": "missed, with an error in a change of 37% (45% among films), against a bar of 15% and 90% for predicting no change", "least_change_taken_as_resolved": "57%"}, "Tauc gap": {"bar": "missed, with an error in a change of 23%, against a bar of 9% and 39% for predicting no change", "least_change_taken_as_resolved": "26%"}, "mean bond length": {"bar": "missed, with an error in a change of 2.7% among films, against a bar of 2% and 22% for predicting no change", "least_change_taken_as_resolved": "4%"}, "mean coordination number": {"bar": "missed, with an error in a change of 13% (15% among films), against a bar of 10% and 69% for predicting no change", "least_change_taken_as_resolved": "17%"}}}, "density_g_per_cm3": {"mean": 2.745, "standard_error": 0.039, "cells": 6}, "youngs_modulus_gpa": {"mean": 70.682, "standard_error": 3.451, "cells": 6}, "refractive_index": {"mean": 1.583, "standard_error": 0.013, "cells": 4}, "static_dielectric_constant": {"mean": 6.009, "standard_error": 0.278, "cells": 4}, "tauc_gap_ev": {"mean": 5.737, "standard_error": 0.057, "cells": 4}, "mean_coordination": {"mean": 4.298, "standard_error": 0.007, "cells": 6}, "mean_bond_length_angstrom": {"mean": 1.753, "standard_error": 0.005, "cells": 6}, "formation_energy_ev_per_atom": {"mean": -3.046, "standard_error": 0.007, "cells": 6}, "reuss_lower_bound_on_youngs_modulus_gpa": 60.788, "neighbours": {"Mg": {"O": {"number": 4.526, "median_distance_angstrom": 2.019}}, "O": {"Mg": {"number": 0.217, "median_distance_angstrom": 2.019}, "Si": {"number": 1.574, "median_distance_angstrom": 1.621}, "Zr": {"number": 0.461, "median_distance_angstrom": 2.077}}, "Si": {"O": {"number": 4.006, "median_distance_angstrom": 1.621}}, "Zr": {"O": {"number": 5.545, "median_distance_angstrom": 2.077}}}, "spectrum": {"note": "Near and below the gap it includes the defect states that so fast a quench leaves.", "photon_energy_ev": [4.7, 5.2, 5.7, 6.2, 6.7, 7.2, 7.7, 8.2, 8.7], "epsilon_2": [0.0, 0.004, 0.021, 0.089, 0.32, 0.678, 0.974, 1.129, 1.208]}, "notes_on_the_results": {"remarks": ["HSE06's highest filled and lowest empty levels at Γ, which may be a defect's, lie 4.95, 5.10, 5.90, 5.37 eV apart in the cells. It puts the six levels on each side of the gap 1.22 eV further apart, on average, than r²SCAN does.", "Tauc's line is fitted to the cells' mean r²SCAN spectrum of independent electrons, raised by that much, where α is 30,000 to 200,000 cm⁻¹. α first reaches 10,000 cm⁻¹ at 6.10 eV and 100,000 cm⁻¹ at 7.00 eV.", "The cells' own indices are 1.577, 1.575, 1.621, 1.559, and those cells' mean density is 2.726 g/cm³."]}, "run_times": ["melt and quench on the learned potential PET-MAD-S 1.6 (with VASP's single points, to correct its pressure), 6 runs (99 to 102 atoms): 4,796 to 5,144 s each on 4 vCPUs (AMD EPYC).", "r²SCAN+rVV10 relaxation in VASP, 6 runs (99 to 102 atoms): 381 to 675 s each on 16 vCPUs (AMD EPYC).", "r²SCAN response to a field in VASP, 4 runs (99 to 102 atoms): 1,205 to 3,153 s each on 16 vCPUs (AMD EPYC, Intel Xeon).", "r²SCAN response to a field in VASP (again, by damped steps, as the Born charges had missed their sum rule) (102 atoms): 2,715 s on 16 vCPUs (AMD EPYC).", "r²SCAN+rVV10 force constants in VASP, 4 runs (99 to 102 atoms): 514 to 937 s each on 16 vCPUs (AMD EPYC).", "r²SCAN+rVV10 elastic constants in VASP, 6 runs (99 to 102 atoms): 936 to 3,463 s each on 16 vCPUs (AMD EPYC).", "HSE06 levels in VASP, 4 runs (99 to 102 atoms): 159 to 243 s each on 16 vCPUs (AMD EPYC).", "r²SCAN optical spectrum in VASP, 4 runs (99 to 102 atoms): 601 to 1,092 s each on 16 vCPUs (AMD EPYC)."]}